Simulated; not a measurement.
{"formula": "Tl2AtBr", "space_group": "R-3m", "property": "effective masses", "method": {"name": "r²SCAN+rVV10 without spin–orbit coupling or phonons, as the bare bands' conductivity masses, averaged over each edge's carriers at 300 K", "program": "The DFT code and BoltzTraP2 26.3.1", "known_error": "Without spin–orbit coupling, masses in compounds of Tl, Pb, Bi, Po or At can be far off, and in our tests on two lead chalcogenides were about four times the measured ones or more."}, "notes": ["A carrier's mass is the harmonic mean over directions.", "The distance to the next band is the least at one k-point, among the states within 0.1 eV of the edge.", "Spin–orbit coupling on its heavy atoms can change the masses markedly.", "The remaining notes are on the crystal's structure and ground state.", "Nearly all the compounds of At from which the hull is built are copies of like elements' compounds, so a missing competing phase is likelier than usual.", "Spin–orbit coupling, left out unless a result names it, is strong in At. In our r²SCAN tests it raised four astatides' formation energies by 0.2 eV per At atom, lowered KAtF₄'s by as much, and narrowed the astatides' gaps by up to 0.9 eV.", "Without spin–orbit coupling, the gap in r²SCAN+rVV10 of a halide of Tl or Pb is typically about 10% too narrow.", "With spin–orbit coupling a gap in r²SCAN+rVV10 is usually too narrow, so it needn't be nearer the real one than the gap without."], "structure": {"cell": {"a": 4.874, "c": 23.142}, "sites": [["Tl", "6c", 0, 0, 0.2416], ["At", "3a", 0, 0, 0], ["Br", "3b", 0, 0, 0.5]], "relaxed_in": "r²SCAN+rVV10", "starting_structure": "a guess, made by putting other elements into another crystal's structure, with its cell estimated from like compounds, by learned potentials and a fit to DFT's volumes"}, "values": {"electron_mass_mₑ": 0.28, "electron_masses_by_direction_mₑ": {"in the ab plane": 0.27, "along c": 0.31}, "electron_density_of_states_mass_mₑ": 0.36, "effective_density_of_conduction_states_at_300_K_per_cm3": 5.3e+18, "conduction_bottom_at": "Γ", "distance_to_the_next_conduction_band_eV": 1.68, "hole_mass_mₑ": 0.4, "hole_masses_by_direction_mₑ": {"in the ab plane": 0.38, "along c": 0.46}, "hole_density_of_states_mass_mₑ": 0.65, "effective_density_of_valence_states_at_300_K_per_cm3": 1.3e+19, "valence_top_at": "Γ", "distance_to_the_next_valence_band_eV": 0.9}, "ground_state": {"method": "r²SCAN+rVV10", "program": "dft", "energy_above_hull_meV_per_atom": 28, "magnetic_order": "none"}, "run_times": {"this_property": ["r²SCAN+rVV10 single point with band energies, 3 runs (4 atoms, 64 k-points): from 11 s (bands at 48 k-points) to 16 s (bands at 124 k-points) on 4 vCPUs (Intel Xeon), summing to 40 s.", "r²SCAN+rVV10 single point with band energies, 3 runs (4 atoms, 64 k-points): from 7 s (bands at 320 k-points) to 9 s (bands at 253 k-points) on 16 vCPUs, summing to 23 s.", "BoltzTraP2, band interpolation and Boltzmann transport (4 atoms, 2 bands, 599 irreducible k-points): 19 s on 4 vCPUs (Intel Xeon).", "Together these used 10 vCPU-minutes."]}}